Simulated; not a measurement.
{"formula": "Ca2SnRuO6", "space_group": "P2_1/c", "property": "magnetic ground state among collinear orders", "method": {"name": "r²SCAN", "program": "dft", "known_error": "On insulators without a U in our tests, it told rightly whether a magnet has a net moment or is an antiferromagnet in 124 of 135, missed measured ordered moments by 0.4 μB on average, and gave an order to 9 of 22 that really have none. Its competing phases and elements may have used one too. Put on one zero, their energies agreed within 0.13 meV per atom in nine of ten, but about one magnetic run in fifty ended in another state."}, "notes": ["The moments are spins alone, and a site's is that within a sphere whose radius is about 0.4 of its atom's shortest bond. That holds only a third to three quarters of a 4d or 5d ion's spin.", "A label such as O1 counts that element's sites, in the structure's order.", "The values with spin–orbit coupling rest on a further run, with no atom moved and the spins started along c. All the others leave it out.", "The magnetic orders were compared without spin–orbit coupling, which is strong on Ru, and can change which is lowest."], "caution": "Some of these results are doubtful; see the notes after them.", "structure": {"cell": {"a": 5.424, "b": 5.639, "c": 9.441, "beta": 124.23}, "sites": [["Ca", "4e", 0.2655, 0.0562, 0.7504], ["Sn", "2a", 0, 0, 0], ["Ru", "2d", 0.5, 0, 0.5], ["O", "4e", 0.1494, 0.0385, 0.2521], ["O", "4e", 0.2583, 0.6965, 0.0499], ["O", "4e", 0.3586, 0.2035, 0.0559]], "relaxed_in": "r²SCAN", "starting_structure": "a calculated one from the Alexandria database"}, "values": {"magnetic_order": "antiferromagnetic", "kind_of_order_is_decided_in_this_method": true, "net_moment_μB_per_formula_unit": 0.0, "site_moments_μB": {"Ru": [1.14, -1.14], "O1": [0.03, -0.03], "O2": [0.12, -0.12], "O3": [0.04, -0.04]}, "with_spin_orbit": {"sizes_of_spin_moments_μB": {"Ru": 1.13}}, "without_it_on_the_same_k_points": {"sizes_of_spin_moments_μB": {"Ru": 1.14}}, "list_of_orders": [{"order": "the ground state's order (spins opposed in none of the Ru–Ru pairs at 5.42 Å, all at 5.50 Å and none at 5.64 Å)", "energy_meV_per_magnetic_atom": -6.0}, {"order": "spins opposed in all of the Ru–Ru pairs at 5.42 Å, all at 5.50 Å and none at 5.64 Å", "energy_meV_per_magnetic_atom": -5.4}, {"order": "spins opposed in all of the Ru–Ru pairs at 5.42 Å, half at 5.50 Å and none at 5.64 Å", "energy_meV_per_magnetic_atom": -5.0}, {"order": "spins opposed in all of the Ru–Ru pairs at 5.42 Å, none at 5.50 Å and none at 5.64 Å", "energy_meV_per_magnetic_atom": -5.0}, {"order": "parallel spins", "energy_meV_per_magnetic_atom": 0}]}, "ground_state": {"method": "r²SCAN", "program": "dft", "energy_above_hull_meV_per_atom": 39}, "notes_on_the_results": {"notes": ["By their coarse meshes of k-points, the list's energies can be several meV off.", "Spins are parallel out to 5.42 Å, and opposed in all of the Ru–Ru pairs at 5.50 Å and in all at 5.55 Å. The spins form alternating (001) layers, 3.9 Å apart.", "This is the lowest state found from nine collinear starts. The list's distances and energies, per Ru, are from rougher runs with fewer k-points, on the structure relaxed from parallel spins. With the full k-points, and relaxed only where that promised a gain, this state lies 6.0 meV per Ru below parallel spins. Relaxing this order promised next to no gain, so its structure is the one to which the parallel start relaxed. The list leaves out further states, from −4.7 up.", "Without a U, the gap in r²SCAN of a compound with moments on an open d shell can be several times too narrow."]}}